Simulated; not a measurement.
{"formula": "C2H4CdIN5", "space_group": "P2_1/c", "property": "Bader charges", "method": {"name": "r²SCAN+rVV10, with Bader's analysis of the density", "program": "our DFT code", "known_error": "In our tests on over 100 crystals, our DFT code's and VASP's mean charges of an element differed by 0.01 e in the median, and by about 0.3 e at most, in perchlorates, where our DFT code's match a calculation with all the electrons."}, "notes": ["Sites are numbered by element in the order of the structure's list, and are given only where an element's atoms differ by 0.05 e or more.", "A Bader charge is not an oxidation state: in a salt it's usually smaller, and in an alloy it also counts how the atoms share the space.", "Our own script averages the atoms' charges, and gives any maximum of the density on a bond between two like atoms of a non-metal or metalloid to those atoms.", "The values leave out spin–orbit coupling.", "The remaining notes are on the crystal's structure and ground state.", "The gap in r²SCAN+rVV10 is typically 20 to 30% too narrow, by our tests."], "structure": {"cell": {"a": 7.044, "b": 9.802, "c": 10.692, "beta": 108.94}, "sites": [["Cd", "4e", 0.2129, 0.0744, 0.1421], ["C", "4e", 0.0243, 0.6649, 0.7732], ["C", "4e", 0.1901, 0.2411, 0.3924], ["N", "4e", 0.0432, 0.6047, 0.6665], ["N", "4e", 0.098, 0.1663, 0.9423], ["N", "4e", 0.1173, 0.2357, 0.2594], ["N", "4e", 0.1358, 0.6359, 0.8992], ["N", "4e", 0.3361, 0.1529, 0.4648], ["H", "4e", 0.091, 0.6788, 0.9708], ["H", "4e", 0.1987, 0.5418, 0.9207], ["H", "4e", 0.3898, 0.1743, 0.563], ["H", "4e", 0.4514, 0.1427, 0.4275], ["I", "4e", 0.3791, 0.5678, 0.2678]], "relaxed_in": "r²SCAN+rVV10", "starting_structure": "a measured one from the Crystallography Open Database"}, "values": {"mean_charges_e": {"Cd": 1.11, "C": 1.64, "N": -1.13, "H": 0.45, "I": -0.53}, "charges_of_unlike_sites_e": {"N1": -0.88, "N2": -0.9, "N3": -1.32, "N4": -1.3, "N5": -1.24}, "mean_basin_volumes_Å3": {"Cd": 19.7, "C": 5.0, "N": 14.9, "H": 3.7, "I": 52.9}}, "ground_state": {"method": "r²SCAN+rVV10", "program": "our DFT code", "energy_above_hull_meV_per_atom": 71, "magnetic_order": "none"}, "run_times": {"this_property": ["Our DFT code, r²SCAN+rVV10 single point with Bader charges (52 atoms, 60 k-points): 40 s on 16 vCPUs (AMD EPYC)."]}}